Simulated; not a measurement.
{"formula": "Cs3Rb2PuO6", "space_group": "C2/m", "property": "Bader charges", "method": {"name": "r²SCAN+U (U = 1 eV on Pu), with Bader's analysis of the density", "program": "our DFT code", "known_error": "In our tests on over 100 crystals, our DFT code's and VASP's mean charges of an element differed by 0.01 e in the median, and by about 0.3 e at most, in perchlorates, where our DFT code's match a calculation with all the electrons."}, "notes": ["A Bader charge is not an oxidation state: in a salt it's usually smaller, and in an alloy it also counts how the atoms share the space.", "Our own script averages the atoms' charges, and gives any maximum of the density on a bond between two like atoms of a non-metal or metalloid to those atoms.", "The values leave out spin–orbit coupling.", "The remaining notes are on the crystal's structure and ground state.", "With spin–orbit coupling a gap in r²SCAN+U is usually too narrow, so it needn't be nearer the real one than the gap without.", "r²SCAN+U can choose the wrong magnetic order, or give one to a crystal that really has none."], "caution": "The crystal's structure or ground state is in some doubt; see the notes after the results.", "values": {"mean_charges_e": {"Cs": 0.82, "Rb": 0.84, "Pu": 2.7, "O": -1.14}, "mean_basin_volumes_Å3": {"Cs": 33.8, "Rb": 25.5, "Pu": 13.3, "O": 16.3}}, "structure": {"cell": {"a": 6.858, "b": 11.823, "c": 6.868, "beta": 108.78}, "sites": [["Cs", "2a", 0, 0, 0], ["Cs", "4g", 0, 0.3293, 0], ["Rb", "4h", 0, 0.166, 0.5], ["Pu", "2d", 0, 0.5, 0.5], ["O", "4i", 0.3222, 0, 0.6875], ["O", "8j", 0.1802, 0.3798, 0.6782]], "relaxed_in": "r²SCAN+U (U = 1 eV on Pu)", "starting_structure": "a calculated one from the Alexandria database"}, "ground_state": {"method": "r²SCAN+U", "program": "our DFT code", "energy_above_hull_meV_per_atom": 0, "magnetic_order": "ferromagnetic", "kind_of_order_is_decided_in_this_method": false}, "notes_on_the_results": {"notes": ["The remaining notes are on the crystal's structure and ground state.", "The ground state's moments on plutonium are the spins alone, without the orbital moments that spin–orbit coupling brings. The real moments on plutonium, and their order, may be quite different, or they may vanish.", "The magnetic order is undecided, since the lowest states are too close to rank with confidence."]}, "run_times": {"this_property": ["Our DFT code, r²SCAN+U single point with Bader charges (12 atoms, 180 k-points, spin-polarised): 15 s on 16 vCPUs (AMD EPYC)."]}}